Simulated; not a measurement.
{"formula": "MnPt7", "space_group": "Fm-3m", "property": "magnetic moments under pressure", "method": {"name": "r²SCAN, from cells of slightly less and more volume with the shape and atoms relaxed, at 0 K", "program": "dft", "known_error": "In our tests of r²SCAN on three strongly magnetic metals, the net moment's fall with pressure was within 12% of the measured one in two of them, but three times too small in YFe₂, and in 29 crystals whose d ln m/d ln V was 1 or more, another meta-GGA found no magnetic order in half, and typically differed by a factor of two in the rest."}, "notes": ["The values leave out spin–orbit coupling.", "The remaining notes are on the crystal's structure and ground state.", "r²SCAN can give a metal moments that are too large, or that the real one lacks, and can choose the wrong order."], "structure": {"cell": {"a": 7.859}, "sites": [["Mn", "4a", 0, 0, 0], ["Pt", "4b", 0.5, 0.5, 0.5], ["Pt", "24d", 0, 0.25, 0.25]], "relaxed_in": "r²SCAN", "starting_structure": "a calculated one from the Open Quantum Materials Database"}, "values": {"log_moment_slope_with_log_volume": 0.31, "hydrostatic_bulk_modulus_GPa": 249}, "ground_state": {"method": "r²SCAN", "program": "dft", "energy_above_hull_meV_per_atom": 0, "magnetic_order": "antiferromagnetic"}, "notes_on_the_results": {"notes": ["With 2% less and more volume (steps of 0.02 in ln V), and the shape and atoms relaxed, in the same magnetic order, the pressure changes by +5.24 and −4.71 GPa, which is a bulk modulus of 249 GPa.", "The integral of the spin density's size, which is 0.59 μB per atom, changes by −0.62% when squeezed and by +0.60% when stretched, so d ln m/d ln V is 0.31."]}, "run_times": {"this_property": ["r²SCAN relaxation in a fixed cell, 7 runs (16 atoms, 392 k-points, spin-polarised, 1 step): 21 to 34 s each on 16 vCPUs (AMD EPYC), summing to 2.9 min."]}}